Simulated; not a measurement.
{"formula": "Dy4Sb3", "space_group": "I-43d", "property": "Mössbauer parameters", "of": {"nucleus": "121Sb"}, "method": {"name": "r²SCAN+rVV10", "program": "our DFT code", "known_error": "In our tests its isomer shifts missed 16 measured ones by 0.5 mm/s on average, and its quadrupole couplings missed 83 measured ones of various elements, three of them Sb's, by 10% in the median."}, "notes": ["The parameters are for atoms at rest. Velocities are for the γ ray of 37.13 keV. The coupling is eQVzz, for the ground level's tabulated quadrupole moment Q of −543 mb (Stone, IAEA, INDC(NDS)-0833, 2021).", "The isomer shift is against InSb, from the density at the nucleus by a straight line that is fitted to the measured shifts of 16 sites. In our tests that line put InSb itself at +0.47 mm/s, and not at zero. How well it ranks similar crystals hasn't been tested. Any hyperfine field from the 4f moments of Dy is left out.", "Spin–orbit coupling is left out, which can move the gradients at and beside Sb. In our tests it moved some heavy elements' by next to nothing, and Bi's in Bi₂Se₃ by over half.", "The remaining notes are on the crystal's structure and ground state.", "Dy is calculated as trivalent, with its 4f electrons held in the core, so their moment and levels are left out. Its PAW file is pslibrary's, regenerated with an added f projector that was set by agreement with VASP.", "The ground state's values with spin–orbit coupling are our DFT code's without it, plus the changes that VASP finds in r²SCAN, since our DFT code can't add it with our PAW files that hold 4f electrons in the core."], "values": {"sites": {"Sb": {"isomer_shift_mm_per_s": 1.71, "quadrupole_coupling_mm_per_s": -3.57, "Vzz_1e21_V_per_m2": 8.15, "asymmetry": 0, "Vzz_axis": "along ⟨100⟩"}}}, "structure": {"cell": {"a": 9.115}, "sites": [["Dy", "16c", 0.0721, 0.0721, 0.0721], ["Sb", "12a", 0.375, 0, 0.25]], "relaxed_in": "r²SCAN+rVV10", "starting_structure": "a calculated one from the Materials Project"}, "ground_state": {"method": "r²SCAN+rVV10", "program": "our DFT code", "energy_above_hull_meV_per_atom": 36, "magnetic_order_without_4f_moments": "none"}, "notes_on_the_results": {"notes": ["By Löwdin's projections, Sb's valence shell holds 1.48 s and 3.83 p electrons, of which the p orbital along the axis of Vzz holds 1.25 electrons, and the two across it 1.29 each on average. These counts move charge from anions to cations, so they compare only between sites with like neighbours, and to about 0.03 electron. In our tests an imbalance of under 0.2 electron followed the gradient poorly. In a few test crystals an s electron was worth about −19 mm/s of shift, and a p electron +1."]}, "run_times": {"this_property": ["Our DFT code, r²SCAN+rVV10 single point with electric field gradients (14 atoms, 8×8×8 k-mesh): 14 s on 16 vCPUs (AMD EPYC).", "Our DFT code, r²SCAN+rVV10 single point with electric field gradients (14 atoms, 7×7×7 k-mesh): 36 s on 4 vCPUs (AMD EPYC).", "Our DFT code, r²SCAN+rVV10 single point (14 atoms, 7×7×7 k-mesh): 44 s on 4 vCPUs (AMD EPYC).", "Together these used 9.1 vCPU-minutes."]}}